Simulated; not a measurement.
{"material": "HfO2 with Y on 6.25% of the cation sites and Ta on 6.25% of the cation sites, as a (001) film at +2% biaxial strain", "series": ["Fluorite oxides with 2 Y on cation sites and 2 Ta on cation sites, in a cell of 32 formula units, as a (001) film at +2% strain: the host changes", "HfO2 with 2 Y on cation sites and 2 Ta on cation sites, in a cell of 32 formula units, as a (001) film: the strain changes", "HfO2 with 2 X on cation sites and 2 Ta on cation sites, in a cell of 32 formula units, as a (001) film at +2% strain: the element X changes"], "method": "Plane-wave PAW DFT in our DFT code, with static nuclei, in a neutral periodic cell of 32 formula units, Hf28Y2Ta2O64. Structures were searched with the learned potential PET-MAD, which also proposed the steps, and relaxed on r²SCAN+rVV10's forces at the k-point (¼, ¼, ¼). Values in r²SCAN, PBEsol and LDA are each relaxed again in that functional, on its own lattice, and HSE06's are single points on the r²SCAN+rVV10 structures. Energies, gaps and charges are taken on four k-points that include Γ, after a search for lower electronic states, which also tries spin in the main method, and in the others if the gap is narrow. A gap is between the last filled and the first empty level there, a defect's included. The smooth cutoff is centred at 570 eV, or 510 eV in HSE06. The film is a bulk cell with no surfaces, whose plane is held at this strain from the same composition's stress-free polar phase (positive is tensile). It can stretch and shear out of that plane. The polar phase's long axis is a, its polar and spacer layers alternate along b, and its polar axis is c. Space groups are those of the pure oxides. The starting state was tested for a plateau by relaxing its atoms further, towards 0.001 eV/Å, and then its cell if they moved, and any fall of over 0.5 meV per formula unit was kept. The reversed states and any minimum on a route weren't tested so. The cations are in one fixed quasi-random arrangement. Coordinations are Hoppe's effective ones, with their weighted bond lengths. The dopants' and vacancies' sites aren't searched again in the reversed state, so it can differ in energy. Uniform reversal is a climbing elastic band on which the rows of anions along c are held in step, as is the ions' net shift along a and b. The atoms are otherwise free. A barrier is its top over the starting state. That top wasn't tested for a second unstable direction, so a lower way may lie beside it. The polarisation is half the charge that a reversal moves along c, by Berry phases. Those phases, and the images' and the reversed state's energies, are at (¼, ¼, ¼). The steepest slope is the field along c at which the band's own path would run downhill throughout. Nothing is relaxed in a field, so it only estimates the intrinsic coercive field. Real films switch by nuclei and moving walls, at lower fields. The free path holds no atoms, and its barrier depends on the cell's size. It was searched with PET-MAD, on which its way between the saddles rests. The other methods have only the saddle that is highest in the main one.", "known_errors": ["The checks against measurements give mean differences, for r²SCAN+rVV10 unless another method is named. Our marks were set beforehand. A value's is in brackets, and changes between compositions or stresses have to be within 50% of their size, with 80% going the right way.", "The polarisation by the tetragonal route, against spontaneous ones inferred from Y-doped HfO2 films: 12% off on 3 values (mark 20%). This met our marks.", "That polarisation, against √3 times the remanent one of (111) HfO2 films with Ce, Y or Zr: 2.1 times as large on 5 values (mark 20%); the changes are 46% off; 2 of 2 go the right way. This missed our marks. A remanent value counts only the part of a film that is polar and switches.", "The steepest slope of a uniform reversal's energy against its polarisation, on the route where it's least, against the coercive fields along c of (111) HfO2 films with Ce, Y or Zr: 7.7 times as large on 5 values (mark 50%). This missed our marks. Films switch by nuclei and moving walls.", "Barriers have no measured values. Other dopants weren't checked, nor the effects of vacancies or strain.", "VASP's r²SCAN+rVV10 differs by 4% on 22 barriers (of 74 meV per formula unit on average).", "In undoped crystals, on 24 barriers (of 106 meV per formula unit on average), the differences from the RPA are 5% for r²SCAN+rVV10, 7% for r²SCAN, 5% for PBEsol, 9% for LDA and 12% for HSE06.", "The free path is searched twice, the second time harder, and the lower sound one is kept. ", "Our DFT code warns that the Berry phases' mesh is coarse, but 2×2×4 k-points changed 15 polarisations by 0.3% at most.", "Another quasi-random arrangement of the dopants changed 48 uniform barriers by 11% on average, and 37 meV per formula unit at most."], "doubts": ["Some of these results are doubtful; see the notes after them."], "starting_state": {"r²SCAN+rVV10": {"a_b_c_A": [5.343, 5.131, 5.0], "angles_deg": [89.7, 90.0, 90.0], "volume_per_cation_site_A3": 34.27, "by_element": {"Y": {"coordination": 6.7, "bond_A": 2.277, "bader_charge_e": 2.26}, "Hf": {"coordination": 6.6, "bond_A": 2.142, "bader_charge_e": 2.73}, "Ta": {"coordination": 6.3, "bond_A": 2.045, "bader_charge_e": 3.03}, "O": {"coordination": 3.3, "bond_A": 2.14, "bader_charge_e": -1.36}}, "mean_anion_shifts_from_fluorite_A": {"tetragonal_along_a": 0.375, "polar_along_c": 0.26, "antipolar_along_c": 0.267}, "mean_stress_in_the_plane_GPa": 8.4}, "gap_eV": {"r²SCAN+rVV10": 4.23, "HSE06": 5.38}}, "uniform_reversal": {"by the tetragonal structure": {"motion": "The threefold oxygens go back through their fluorite sites, and the same layers end polar.", "barrier_meV_per_formula_unit": null, "polarisation_uC_per_cm2": {"r²SCAN+rVV10": 45.4, "r²SCAN": 42.4, "PBEsol": 46.2, "LDA": 50.1}, "reversed_state's_energy_meV_per_formula_unit": {"r²SCAN+rVV10": -3.6, "r²SCAN": -3.7, "PBEsol": -3.4, "LDA": -3.4}, "no_field": "The r²SCAN+rVV10 band left this route.", "r²SCAN+rVV10": {"tetragonal_minimum": "none, so the band may pass by other structures", "note": "A structure on the way lies below both polar states, so they're only metastable against it.", "anions'_mean_travel_against_the_cations_A": 0.52, "effective_charge_of_an_anion_over_that_travel_e": -1.87, "images": {"charge_switched_uC_per_cm2": [0.0, 5.8, 12.0, 17.7, 26.8, 36.5, 46.1, 45.5, 45.7, 45.2, 45.7, 46.3, 45.5, 55.5, 66.3, 76.4, 83.4, 90.8], "energy_meV_per_formula_unit": [0.0, 9.3, 13.2, 6.5, 5.6, -23.5, -49.4, -7.2, 29.8, 42.0, 28.6, -20.1, -64.1, -20.5, 3.4, 4.3, 7.8, -3.6], "largest_force_left_eV_per_A": 0.07}}, "top": {"r²SCAN+rVV10": {"a_b_c_A": [5.343, 5.131, 5.045], "angles_deg": [90.0, 95.6, 90.0], "volume_per_cation_site_A3": 34.41, "by_element": {"Y": {"coordination": 7.3, "bond_A": 2.309, "bader_charge_e": 2.27}, "Hf": {"coordination": 6.1, "bond_A": 2.115, "bader_charge_e": 2.73}, "Ta": {"coordination": 5.0, "bond_A": 1.964, "bader_charge_e": 3.0}, "O": {"coordination": 3.0, "bond_A": 2.115, "bader_charge_e": -1.36}}, "mean_anion_shifts_from_fluorite_A": {"tetragonal_along_a": 0.344, "polar_along_c": 0.002, "antipolar_along_c": -0.015}, "mean_stress_in_the_plane_GPa": 3.7}, "gap_eV": {"r²SCAN+rVV10": 4.46, "HSE06": 5.61}}}, "with the layers changing roles": {"motion": "The spacer layers turn polar as the polar ones turn into spacers. Halfway is the Pbcn structure, or the tetragonal one where the antipolar shift vanishes.", "barrier_meV_per_formula_unit": {"r²SCAN+rVV10": 13.7, "r²SCAN": 5.6, "PBEsol": 12.1, "LDA": 23.2, "HSE06": 5.5}, "HSE06_along_the_band": {"about": "The r²SCAN+rVV10 top is image 2, where the start is 0. HSE06 was run on each inner image whose r²SCAN+rVV10 energy over the start is positive and exceeds 80% of HSE06's at that top, and its highest counts as its top. Its own path wasn't relaxed.", "energy_by_image_meV_per_formula_unit": {"1": 4.0, "2": 5.5, "3": -1.8, "4": -7.8, "12": 3.9}}, "polarisation_uC_per_cm2": {"r²SCAN+rVV10": 45.5, "r²SCAN": 42.6, "PBEsol": 46.3, "LDA": 50.2}, "steepest_slope_as_a_field_there_and_back_MV_per_cm": {"r²SCAN+rVV10": [21.1, 24.3], "r²SCAN": [22.5, 25.9], "PBEsol": [23.2, 26.7], "LDA": [23.6, 29.2]}, "reversed_state's_energy_meV_per_formula_unit": {"r²SCAN+rVV10": -2.1, "r²SCAN": -2.2, "PBEsol": -1.9, "LDA": -1.8}, "antipolar_shift_near_halfway_A": {"r²SCAN+rVV10": 0.26, "r²SCAN": 0.26, "PBEsol": 0.26, "LDA": 0.26}, "r²SCAN+rVV10": {"note": "A structure on the way lies below both polar states, so they're only metastable against it.", "anions'_mean_travel_against_the_cations_A": 0.521, "effective_charge_of_an_anion_over_that_travel_e": -1.87, "images": {"charge_switched_uC_per_cm2": [0.0, 5.3, 10.3, 16.1, 24.8, 33.0, 39.7, 48.4, 54.5, 62.4, 71.1, 74.9, 80.6, 86.7, 91.0], "energy_meV_per_formula_unit": [0.0, 8.5, 13.7, 8.0, 7.6, -8.7, -41.9, -49.1, -23.6, -15.7, -18.0, -0.1, 10.2, 4.2, -2.1], "largest_force_left_eV_per_A": 0.08}}, "top": {"r²SCAN+rVV10": {"a_b_c_A": [5.343, 5.131, 5.04], "angles_deg": [89.8, 92.2, 90.0], "volume_per_cation_site_A3": 34.52, "by_element": {"Y": {"coordination": 6.8, "bond_A": 2.271, "bader_charge_e": 2.25}, "Hf": {"coordination": 6.3, "bond_A": 2.123, "bader_charge_e": 2.73}, "Ta": {"coordination": 5.7, "bond_A": 2.008, "bader_charge_e": 3.03}, "O": {"coordination": 3.2, "bond_A": 2.122, "bader_charge_e": -1.36}}, "mean_anion_shifts_from_fluorite_A": {"tetragonal_along_a": 0.401, "polar_along_c": 0.205, "antipolar_along_c": 0.27}, "mean_stress_in_the_plane_GPa": 4.8}, "gap_eV": {"r²SCAN+rVV10": 4.34, "HSE06": 5.5}}}, "across the cation planes": {"motion": "The threefold oxygens go on through a plane of cations, by the Pbcm structure. That moves charge the opposite way to the other two routes.", "barrier_meV_per_formula_unit": {"r²SCAN+rVV10": 166.3, "r²SCAN": 186.7, "PBEsol": 167.5, "LDA": 155.3, "HSE06": 203.9}, "polarisation_uC_per_cm2": {"r²SCAN+rVV10": 71.2, "r²SCAN": 73.7, "PBEsol": 70.7, "LDA": 68.8}, "steepest_slope_as_a_field_there_and_back_MV_per_cm": {"r²SCAN+rVV10": [16.6, 16.8], "r²SCAN": [17.9, 18.0], "PBEsol": [17.0, 17.3], "LDA": [16.7, 17.0]}, "reversed_state's_energy_meV_per_formula_unit": {"r²SCAN+rVV10": 0.2, "r²SCAN": 0.3, "PBEsol": 0.1, "LDA": 0.0}, "r²SCAN+rVV10": {"anions'_mean_travel_against_the_cations_A": 0.727, "effective_charge_of_an_anion_over_that_travel_e": -2.09, "images": {"charge_switched_uC_per_cm2": [0.0, 8.6, 19.7, 34.4, 52.0, 71.2, 90.1, 107.4, 122.2, 133.6, 142.3], "energy_meV_per_formula_unit": [0.0, 10.0, 43.5, 95.8, 145.7, 166.1, 146.6, 98.6, 46.2, 11.3, 0.2], "largest_force_left_eV_per_A": 0.06}}, "top": {"r²SCAN+rVV10": {"a_b_c_A": [5.343, 5.131, 4.828], "angles_deg": [90.4, 89.9, 90.0], "volume_per_cation_site_A3": 33.09, "by_element": {"Y": {"coordination": 6.9, "bond_A": 2.296, "bader_charge_e": 2.25}, "Hf": {"coordination": 6.4, "bond_A": 2.147, "bader_charge_e": 2.72}, "Ta": {"coordination": 5.9, "bond_A": 2.018, "bader_charge_e": 3.02}, "O": {"coordination": 3.1, "bond_A": 2.133, "bader_charge_e": -1.36}}, "mean_anion_shifts_from_fluorite_A": {"tetragonal_along_a": 0.37, "polar_along_c": 0.603, "antipolar_along_c": 0.603}, "mean_stress_in_the_plane_GPa": 9.5}, "gap_eV": {"r²SCAN+rVV10": 3.93, "HSE06": 5.06}}}}, "easiest_uniform_route": {"r²SCAN+rVV10": "with the layers changing roles", "r²SCAN": "with the layers changing roles", "PBEsol": "with the layers changing roles", "LDA": "with the layers changing roles", "HSE06": "with the layers changing roles"}, "lowest_free_path_found": {"search": "PET-MAD relaxed 14 paths, towards 3 reversed states. The one that was kept, by its r²SCAN+rVV10 top, began as the route with the layers changing roles, taken as a moving front. It has 2 high summits in PET-MAD, of which r²SCAN+rVV10 refined 1.", "barrier_meV_per_formula_unit": {"r²SCAN+rVV10": 12.1, "r²SCAN": 4.0, "PBEsol": 10.5, "LDA": 21.4, "HSE06": 3.6}, "note": "Its rows of oxygen are in step at its top, as at a saddle of uniform reversal, though a single atom can lead the motion there.", "PET-MAD": {"deepest_well_on_the_way_under_both_polar_states_meV_per_formula_unit": 76}, "r²SCAN+rVV10": {"barrier_eV_per_cell": 0.39, "rows_of_oxygen_at_the_top": {"under a fifth of the way": 15, "on their way": 1, "over four fifths of the way": 0}}, "top": {"r²SCAN+rVV10": {"a_b_c_A": [5.343, 5.131, 5.043], "angles_deg": [89.7, 92.3, 90.0], "volume_per_cation_site_A3": 34.53, "by_element": {"Y": {"coordination": 6.8, "bond_A": 2.273, "bader_charge_e": 2.26}, "Hf": {"coordination": 6.3, "bond_A": 2.123, "bader_charge_e": 2.73}, "Ta": {"coordination": 5.8, "bond_A": 2.008, "bader_charge_e": 3.03}, "O": {"coordination": 3.2, "bond_A": 2.122, "bader_charge_e": -1.36}}, "mean_anion_shifts_from_fluorite_A": {"tetragonal_along_a": 0.403, "polar_along_c": 0.203, "antipolar_along_c": 0.273}, "mean_stress_in_the_plane_GPa": 4.9}, "gap_eV": {"r²SCAN+rVV10": 4.34, "HSE06": 5.5}}}, "changes": {"from": "HfO2 with Y on 6.25% of the cation sites and Ta on 6.25% of the cation sites, as a (001) film at 0% biaxial strain", "the barrier to uniform reversal with the layers changing roles, in meV per formula unit": "Not compared, as the two cases' bands pass by different structures halfway.", "the barrier to uniform reversal across the cation planes, in meV per formula unit": {"r²SCAN+rVV10": 3.7, "r²SCAN": 10.6, "PBEsol": 2.9, "LDA": -5.9, "HSE06": 11.3, "methods_agree_on_the_sign": "no"}, "the barrier on the lowest free path found, in meV per formula unit": {"r²SCAN+rVV10": -25.6, "r²SCAN": -35.0, "PBEsol": -25.3, "LDA": -15.5, "HSE06": -37.3, "methods_agree_on_the_sign": "yes", "note": "The two paths lead to different reversed states, by different routes, which the methods can rank differently. The two paths differ in kind, as only one has its rows in step at its top."}, "the polarisation that reverses by the tetragonal structure, in μC/cm²": {"r²SCAN+rVV10": -8.0, "r²SCAN": -8.8, "PBEsol": -7.5, "LDA": -6.0, "methods_agree_on_the_sign": "yes"}, "the polarisation that reverses across the cation planes, in μC/cm²": {"r²SCAN+rVV10": 3.1, "r²SCAN": 4.1, "PBEsol": 2.8, "LDA": 1.3, "methods_agree_on_the_sign": "yes"}}, "r²SCAN+rVV10_structure_at_the_top_with_the_layers_changing_roles": {"cell_A": [[10.687, 0.0, 0.0], [0.0, 10.261, 0.0], [-0.389, 0.036, 10.072]], "fractional_positions": {"Y": "0.0113 0.0090 0.9971; 0.5098 0.5037 0.4969", "Hf": "0.0223 0.0119 0.5062; 0.9813 0.2414 0.2513; 0.9857 0.2566 0.7631; 0.0207 0.5132 0.0033; 0.0096 0.5095 0.4981; 0.9818 0.7595 0.2673; 0.9789 0.7419 0.7494; 0.2310 0.0089 0.2485; 0.2359 0.9938 0.7613; 0.2610 0.2399 0.9941; 0.2732 0.2327 0.5019; 0.2311 0.5089 0.7518; 0.2768 0.7392 0.0053; 0.2612 0.7413 0.4976; 0.5137 0.0117 0.9966; 0.5209 0.0099 0.5019; 0.4841 0.2406 0.2503; 0.4815 0.2550 0.7631; 0.5223 0.5123 0.0054; 0.4885 0.7604 0.2634; 0.7326 0.0130 0.2485; 0.7382 0.9934 0.7663; 0.7632 0.2442 0.9983; 0.7732 0.2357 0.5073; 0.7336 0.4937 0.2637; 0.7317 0.5069 0.7496; 0.7744 0.7399 0.0054; 0.7600 0.7402 0.4966", "Ta": "0.2279 0.4914 0.2636; 0.4828 0.7413 0.7487", "O": "0.1377 0.1517 0.1278; 0.1139 0.1433 0.3757; 0.1646 0.1183 0.6186; 0.1201 0.1475 0.8668; 0.0649 0.4104 0.1853; 0.1769 0.4043 0.4263; 0.0670 0.4074 0.6707; 0.1744 0.4047 0.9190; 0.1754 0.6127 0.1221; 0.1071 0.6358 0.3699; 0.1362 0.6400 0.6213; 0.1109 0.6443 0.8760; 0.0714 0.9044 0.1829; 0.1751 0.9007 0.4223; 0.0665 0.9025 0.6803; 0.1853 0.8995 0.9292; 0.3838 0.1156 0.1212; 0.3644 0.0950 0.3751; 0.4134 0.1262 0.6202; 0.3622 0.1091 0.8720; 0.3109 0.3574 0.1736; 0.4184 0.3323 0.4131; 0.3166 0.3501 0.6738; 0.4250 0.3457 0.9344; 0.4244 0.6377 0.1193; 0.3466 0.6084 0.3645; 0.3858 0.6187 0.6327; 0.3638 0.6071 0.8767; 0.3200 0.8512 0.1747; 0.4268 0.8397 0.4355; 0.3194 0.8419 0.6735; 0.4312 0.8451 0.9100; 0.6331 0.1451 0.1211; 0.6121 0.1405 0.3730; 0.6646 0.1123 0.6187; 0.6089 0.1393 0.8709; 0.5628 0.4047 0.1801; 0.6811 0.3947 0.4281; 0.5720 0.4012 0.6826; 0.6760 0.4064 0.9227; 0.6704 0.6157 0.1146; 0.6159 0.6436 0.3667; 0.6342 0.6485 0.6294; 0.6055 0.6501 0.8722; 0.5658 0.9121 0.1726; 0.6714 0.9010 0.4177; 0.5613 0.8948 0.6832; 0.6768 0.9080 0.9375; 0.8770 0.1142 0.1291; 0.8639 0.1056 0.3778; 0.9162 0.1280 0.6230; 0.8551 0.1203 0.8676; 0.8188 0.3483 0.1711; 0.9279 0.3461 0.4206; 0.8179 0.3475 0.6780; 0.9299 0.3460 0.9353; 0.9226 0.6377 0.1181; 0.8603 0.6098 0.3724; 0.8835 0.6072 0.6227; 0.8607 0.6017 0.8768; 0.8156 0.8486 0.1803; 0.9250 0.8452 0.4385; 0.8123 0.8434 0.6699; 0.9142 0.8434 0.9076"}}, "notes_on_the_results": {"doubts": ["In r²SCAN+rVV10 the band by the tetragonal structure falls into another phase, and has its top between two forms of that, so its top (42.2 meV per formula unit) isn't counted as this route's barrier, and nor are the other methods'.", "In r²SCAN+rVV10 the band with the layers changing roles passes through a structure 47 meV per formula unit below both polar states. The barrier that is given counts from the start, and the climb out of that structure is larger.", "In PET-MAD the free path passes through a structure 76 meV per formula unit below both polar states. The barrier that is given counts from the start, and the climb out of that structure is larger.", "On the free path HSE06 has only a point at the r²SCAN+rVV10 top, and is much lower there. Its own top may lie elsewhere on that path and be higher."]}, "run_times": ["tighter r²SCAN+rVV10 relaxations of the phases in our DFT code, 5 runs (96 atoms): 75 to 92 s each on 8 vCPUs (AMD EPYC, AMD EPYC 9755).", "one route's r²SCAN+rVV10 relaxations and elastic bands in our DFT code, with starts and steps from PET-MAD, 3 runs (96 atoms): 1,104 to 2,124 s each on 4 vCPUs (AMD EPYC).", "a search for paths with PET-MAD, and its r²SCAN+rVV10 saddles in our DFT code (96 atoms): 1,281 s on 8 vCPUs (AMD EPYC).", "a search for paths with PET-MAD, and its r²SCAN+rVV10 saddles in our DFT code (96 atoms): 1,212 s on 16 vCPUs (AMD EPYC).", "r²SCAN+rVV10 single points in our DFT code, with a search for lower electronic states and Bader charges (96 atoms): 1,523 s on 8 vCPUs (AMD EPYC).", "the phases, bands and saddle relaxed again in r²SCAN, in our DFT code, with steps from PET-MAD (96 atoms): 2,544 s on 8 vCPUs (AMD EPYC 9755).", "tighter r²SCAN relaxations of the phases in our DFT code (96 atoms): 262 s on 8 vCPUs (AMD EPYC 9755).", "r²SCAN single points in our DFT code, with a search for lower electronic states (96 atoms): 1,123 s on 8 vCPUs (AMD EPYC 9755).", "the phases, bands and saddle relaxed again in PBEsol, in our DFT code, with steps from PET-MAD (96 atoms): 1,600 s on 8 vCPUs (AMD EPYC 9755).", "tighter PBEsol relaxations of the phases in our DFT code (96 atoms): 203 s on 8 vCPUs (AMD EPYC 9755).", "PBEsol single points in our DFT code, with a search for lower electronic states (96 atoms): 199 s on 8 vCPUs (AMD EPYC 9755).", "the phases, bands and saddle relaxed again in LDA, in our DFT code, with steps from PET-MAD (96 atoms): 3,578 s on 8 vCPUs (AMD EPYC 9755).", "tighter LDA relaxations of the phases in our DFT code (96 atoms): 178 s on 8 vCPUs (AMD EPYC 9755).", "LDA single points in our DFT code, with a search for lower electronic states (96 atoms): 199 s on 8 vCPUs (AMD EPYC 9755).", "HSE06 single points in our DFT code, with a search for lower electronic states, 2 runs (96 atoms): 63 to 75 s each on one H100.", "r²SCAN+rVV10 single points in our DFT code, with a search for lower electronic states and Berry phases (96 atoms): 2,001 s on 8 vCPUs (AMD EPYC).", "r²SCAN single points in our DFT code, with a search for lower electronic states and Berry phases (96 atoms): 3,242 s on 8 vCPUs (AMD EPYC 9755).", "PBEsol single points in our DFT code, with a search for lower electronic states and Berry phases (96 atoms): 963 s on 8 vCPUs (AMD EPYC 9755).", "LDA single points in our DFT code, with a search for lower electronic states and Berry phases (96 atoms): 995 s on 8 vCPUs (AMD EPYC 9755)."]}